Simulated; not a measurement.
{"material": "amorphous SiO₂/largely crystalline HfO₂ with an oxide layer of 75% Dy and 25% Sm", "family": "dipole layers between amorphous silica and largely crystalline hafnia", "design": {"dopant": "Dy", "codopant": "Sm", "share": 25}, "added_cations_1e14_per_cm2": {"Dy": 5.44, "Sm": 1.81}, "method": "Learned potentials made this structure. NEP89 quenched the two films, and PET-MAD relaxed them, and then, with every mass set to 25 u, melted the middle of the stack at 5000 K, held it at 3200 K for 4.5 ps, cooled it to 1400 K in 9 ps and then to 100 K, and relaxed it. r²SCAN in our DFT code at 500 eV (PAW, Γ point, dipole correction) then relaxed it for up to 12 steps, towards 0.12 eV/Å. Atoms tagged 0 stayed where the potentials put them, and those tagged 2 moved as one body. The undoped stacks' and crystalline oxides' values were calculated beforehand in our DFT code, with the same PAW files. A threshold shift is the vacuum step of a blank, which is the same stack with a layer of HfO₂, less this stack's. The learned potential is poor for open 4f shells, so it melted Y in place of Dy, and only the DFT relaxation tells the two apart. There Dy is trivalent, with its 4f electrons held in the core, so their levels are left out of the gap. The learned potential is poor for open 4f shells, so it melted Y in place of Sm, and only the DFT relaxation tells the two apart. There Sm is trivalent, with its 4f electrons held in the core, so their levels are left out of the gap.", "check_against_measurements": "This method missed its check: for six elements, differences between mean shifts were 0.32 V off, where 0.25 was allowed and predicting no change gives 0.44. That supports a large change's direction, and not its size. The other quantities are unchecked. Measured with Dy alone, in other stacks: about −0.25 V from a 1 nm cap, of which an unknown share reached the interface (Van Elshocht et al., Journal of Vacuum Science and Technology B 27, 209, 2009). No measured shift was compared for Sm.", "limits": "There is no silicon channel, gate metal or fixed charge, and the layer was put at the interface by hand. The potentials have no explicit long-range electrostatics. PET-MAD's energies favour large dipoles more than r²SCAN's do, so it probably exaggerates differences between layers. The slab's free faces can set its gap. The melt's height is fixed by an assumed volume for each oxide, which the added thickness mostly repeats.", "note": "This is one small glass. Its step scatters from glass to glass by 0.6 to 1.2 V, depending on the layer, so only the mean of many is a prediction. A state's shares are as our DFT code divides it among the atoms, and another division would give other shares.", "caution": "Some of these results are doubtful; see the notes after them.", "zero_of_the_shifts": "The blank only adds HfO₂ to HfO₂, which should shift nothing, yet its vacuum step lies 0.26 ± 0.05 V from that of the stack with no layer, for an unknown cause. So the zero of these shifts is unsure by about that much, and those from the blank were mostly more negative than the measured ones.", "threshold_shift_of_all_cells_V": {"mean": -0.396, "standard_error": 0.062, "cells": 128, "mean_from_the_stack_with_no_layer": -0.131}, "r2SCAN": {"vacuum_step_hafnia_less_silica_eV": -0.985, "slab_gap_eV": 3.583, "highest_filled_state_shares": {"Si": 0.02, "O": 0.95, "Hf": 0.02, "Dy": 0.0, "Sm": 0.02}, "lowest_empty_state_shares": {"Si": 0.0, "O": 0.39, "Hf": 0.61, "Dy": 0.0, "Sm": 0.0}, "threshold_shift_V": -0.433, "largest_force_left_eV_per_angstrom": 0.445, "dopants": {"Dy": {"effective_coordination_number": 4.9, "oxygen_bond_angstrom": 2.258, "share_of_its_oxygens_on_Si": 0.52, "share_of_its_oxygens_on_Hf": 0.48}, "Sm": {"effective_coordination_number": 5.42, "oxygen_bond_angstrom": 2.321, "share_of_its_oxygens_on_Si": 0.6, "share_of_its_oxygens_on_Hf": 0.5}}, "Si_O_Si_bridges": 40, "oxygens_on_one_Si": 16, "O_O_bonds": 0}, "structure_from_the_learned_potentials": {"cell_angstrom": [10.5, 10.5, 29.0], "elements": "Si O O Si Si Si Si O O Si Si O Si O O O O O O Si O O Si O O O O Si O Si O Si O O O O O O Si O O O Si O Si O Si Si O Si O Si Si O O Si O O O O O O O Si O Si O O O O O O O O O Hf Hf Hf O O O Hf O Hf O Hf O Hf Hf Hf O O O Hf O O Hf Hf O O Hf Hf O O O Hf O O Hf O O Hf O O O O O Hf Hf O O Hf O O Hf O O Hf Hf O O O O O O O O O O O Hf O O O O Dy O Sm Dy O Dy Sm O Dy O Dy O O O O O Dy O O", "tags": "00011000001101010111011001100101111101110100111110001101111001001010101012121222221222212211211211212121112211121121212211221222211121121121112211111111111111111111", "positions_angstrom": [[0.76, 0.581, 5.754], [4.452, 4.374, 7.92], [8.65, 3.185, 6.643], [3.508, 5.835, 13.681], [10.188, 3.85, 10.256], [4.683, 7.5, 6.453], [5.706, 1.906, 5.846], [0.191, 9.733, 6.461], [2.17, 0.05, 5.101], [8.631, 1.666, 6.054], [6.066, 8.58, 9.903], [4.608, 7.949, 10.322], [9.533, 9.768, 7.603], [1.34, 0.491, 14.296], [4.379, 6.017, 5.841], [0.104, 2.3, 9.964], [1.183, 1.844, 6.679], [3.185, 0.078, 11.692], [7.132, 8.278, 13.874], [9.035, 4.048, 13.09], [5.341, 3.475, 5.582], [5.632, 10.017, 9.146], [6.848, 9.428, 12.794], [3.704, 10.429, 7.356], [3.813, 7.754, 7.809], [2.347, 9.158, 9.57], [0.982, 4.682, 10.761], [9.352, 4.511, 7.247], [2.787, 3.875, 5.943], [2.675, 0.662, 15.176], [4.206, 8.718, 5.463], [7.642, 8.407, 15.475], [10.096, 10.165, 9.058], [9.078, 4.062, 11.438], [8.381, 6.964, 15.584], [10.19, 4.82, 13.85], [7.197, 1.58, 5.304], [8.61, 1.048, 10.827], [3.596, 3.394, 8.972], [3.902, 4.377, 14.166], [8.646, 0.603, 7.296], [3.543, 4.076, 10.433], [1.56, 3.396, 6.891], [2.054, 3.38, 8.436], [3.282, 7.844, 9.334], [3.402, 9.67, 15.192], [2.467, 5.291, 10.766], [1.94, 9.696, 11.1], [2.531, 6.445, 9.638], [7.62, 7.162, 7.602], [9.89, 1.242, 5.061], [4.726, 0.668, 8.387], [8.002, 1.492, 12.264], [4.773, 6.885, 13.909], [8.622, 8.436, 7.599], [10.085, 0.788, 10.23], [6.925, 7.407, 9.104], [4.05, 1.837, 9.333], [7.338, 4.568, 16.746], [9.582, 4.357, 8.843], [0.354, 4.46, 6.612], [3.674, 1.764, 14.488], [4.675, 0.869, 5.127], [4.265, 4.461, 6.296], [6.545, 2.071, 12.129], [3.661, 10.243, 5.731], [2.418, 6.742, 14.479], [8.454, 5.859, 7.018], [3.024, 5.853, 12.141], [5.608, 1.663, 7.463], [6.915, 8.897, 11.247], [6.298, 7.531, 6.715], [4.867, 1.513, 20.276], [6.503, 1.52, 23.937], [10.362, 10.007, 18.345], [5.065, 1.519, 22.411], [5.996, 1.395, 17.901], [10.32, 5.014, 22.407], [6.177, 10.268, 22.124], [8.948, 5.013, 23.875], [3.651, 6.774, 21.932], [10.315, 1.518, 22.408], [7.455, 4.949, 20.017], [5.062, 8.52, 22.417], [3.649, 10.272, 21.929], [7.65, 10.267, 23.509], [8.909, 3.258, 21.924], [6.109, 4.782, 18.25], [7.653, 6.766, 23.509], [7.654, 3.263, 23.507], [10.044, 4.965, 20.24], [4.476, 5.015, 20.028], [3.692, 8.524, 23.889], [0.612, 4.981, 18.206], [7.605, 8.495, 19.97], [8.903, 6.768, 21.925], [3.545, 6.932, 19.837], [8.922, 10.092, 19.77], [1.251, 8.519, 23.936], [9.837, 6.705, 18.2], [2.4, 6.768, 23.514], [8.737, 3.362, 19.82], [6.186, 3.267, 22.116], [9.752, 3.41, 18.028], [2.355, 8.761, 19.694], [3.515, 3.038, 19.753], [0.937, 3.266, 22.116], [6.509, 5.015, 23.937], [3.619, 10.32, 19.828], [9.951, 1.391, 16.063], [6.6, 1.776, 16.146], [2.402, 3.266, 23.51], [8.083, 0.026, 13.078], [1.812, 6.33, 19.159], [0.929, 6.768, 22.123], [6.871, 6.697, 18.455], [0.927, 10.269, 22.123], [8.512, 6.676, 19.787], [2.398, 10.27, 23.513], [8.944, 8.518, 23.88], [4.62, 3.048, 18.028], [9.908, 10.454, 14.546], [3.693, 1.519, 23.885], [3.658, 3.265, 21.928], [6.146, 8.607, 18.485], [6.178, 6.769, 22.126], [1.256, 5.016, 23.936], [10.314, 8.519, 22.409], [5.069, 5.016, 22.412], [10.067, 8.392, 20.322], [7.092, 2.824, 18.807], [7.342, 10.483, 18.543], [8.9, 10.269, 21.922], [1.999, 3.571, 18.577], [9.702, 1.514, 20.158], [6.504, 8.518, 23.939], [4.734, 10.239, 18.147], [6.24, 8.319, 16.358], [1.251, 1.522, 23.938], [4.38, 7.497, 18.178], [0.783, 8.195, 18.541], [1.313, 4.934, 16.38], [3.697, 5.017, 23.881], [8.943, 1.513, 23.882], [2.328, 1.301, 19.634], [8.383, 2.883, 15.865], [10.392, 8.634, 14.316], [0.21, 6.683, 15.083], [4.491, 1.624, 12.524], [9.04, 2.314, 13.286], [3.586, 8.763, 13.163], [3.649, 7.675, 16.19], [2.41, 1.414, 16.611], [3.267, 3.652, 16.159], [0.602, 0.104, 11.266], [6.511, 5.764, 15.092], [5.417, 10.117, 13.007], [1.884, 8.388, 11.997], [4.911, 8.576, 20.334], [4.789, 5.366, 16.638], [1.538, 7.914, 16.772], [0.656, 1.558, 17.925], [8.432, 9.741, 15.778], [7.645, 4.331, 13.892]]}, "structure_after_r2SCAN": {"cell_angstrom": [10.5, 10.5, 29.0], "elements": "Si O O Si Si Si Si O O Si Si O Si O O O O O O Si O O Si O O O O Si O Si O Si O O O O O O Si O O O Si O Si O Si Si O Si O Si Si O O Si O O O O O O O Si O Si O O O O O O O O O Hf Hf Hf O O O Hf O Hf O Hf O Hf Hf Hf O O O Hf O O Hf Hf O O Hf Hf O O O Hf O O Hf O O Hf O O O O O Hf Hf O O Hf O O Hf O O Hf Hf O O O O O O O O O O O Hf O O O O Dy O Sm Dy O Dy Sm O Dy O Dy O O O O O Dy O O", "tags": "00011000001101010111011001100101111101110100111110001101111001001010101012121222221222212211211211212121112211121121212211221222211121121121112211111111111111111111", "positions_angstrom": [[0.76, 0.581, 5.754], [4.452, 4.374, 7.92], [8.65, 3.185, 6.643], [3.461, 5.092, 13.66], [10.137, 3.725, 10.227], [4.683, 7.5, 6.453], [5.706, 1.906, 5.846], [0.191, 9.733, 6.461], [2.17, 0.05, 5.101], [8.631, 1.666, 6.054], [6.049, 8.538, 9.879], [4.609, 7.861, 10.334], [9.533, 9.768, 7.603], [1.206, -0.096, 14.18], [4.379, 6.017, 5.841], [0.067, 2.197, 9.865], [1.183, 1.844, 6.679], [3.405, -0.031, 11.701], [6.992, 7.764, 13.738], [9.0, 3.57, 13.042], [5.341, 3.475, 5.582], [5.621, 9.971, 9.124], [6.843, 9.091, 12.849], [3.704, 10.429, 7.356], [3.813, 7.754, 7.809], [2.425, 9.154, 9.59], [0.911, 4.586, 10.744], [9.352, 4.511, 7.247], [2.787, 3.875, 5.943], [2.517, -0.074, 15.109], [4.206, 8.718, 5.463], [7.455, 7.649, 15.358], [10.205, 10.072, 9.019], [8.999, 3.737, 11.391], [8.174, 6.199, 15.416], [10.246, 4.274, 13.686], [7.197, 1.58, 5.304], [8.73, 0.692, 10.831], [3.595, 3.395, 8.974], [4.057, 3.589, 13.682], [8.646, 0.603, 7.296], [3.53, 4.11, 10.409], [1.56, 3.396, 6.891], [2.054, 3.38, 8.436], [3.27, 7.801, 9.336], [3.266, 8.96, 14.919], [2.384, 5.226, 10.781], [2.116, 9.668, 11.154], [2.481, 6.438, 9.706], [7.62, 7.162, 7.602], [9.89, 1.242, 5.061], [4.726, 0.668, 8.387], [8.094, 1.029, 12.262], [4.616, 6.228, 14.013], [8.622, 8.436, 7.599], [10.211, 0.662, 10.207], [6.915, 7.375, 9.091], [4.046, 1.839, 9.312], [7.218, 3.623, 16.722], [9.582, 4.357, 8.843], [0.354, 4.46, 6.612], [3.518, 1.154, 14.66], [4.675, 0.869, 5.127], [4.265, 4.461, 6.296], [6.622, 1.554, 12.164], [3.661, 10.243, 5.731], [2.398, 5.353, 14.842], [8.454, 5.859, 7.018], [2.84, 5.681, 12.262], [5.608, 1.663, 7.463], [6.864, 8.776, 11.248], [6.298, 7.531, 6.715], [4.657, 0.426, 20.21], [6.24, 0.437, 23.875], [10.161, 8.993, 18.344], [4.802, 0.436, 22.349], [5.769, 0.364, 17.757], [10.058, 3.931, 22.345], [5.914, 9.185, 22.062], [8.685, 3.93, 23.813], [3.389, 5.691, 21.87], [10.052, 0.435, 22.346], [7.206, 3.914, 19.936], [4.8, 7.437, 22.355], [3.387, 9.189, 21.866], [7.388, 9.184, 23.447], [8.647, 2.176, 21.862], [5.898, 3.722, 18.177], [7.39, 5.684, 23.447], [7.391, 2.181, 23.445], [9.768, 3.913, 20.187], [4.267, 3.946, 19.96], [3.429, 7.441, 23.827], [0.348, 3.922, 18.236], [7.386, 7.443, 19.914], [8.64, 5.686, 21.862], [3.342, 5.867, 19.755], [8.688, 9.056, 19.707], [0.988, 7.436, 23.874], [9.638, 5.687, 18.106], [2.138, 5.686, 23.451], [8.454, 2.294, 19.77], [5.923, 2.184, 22.054], [9.471, 2.355, 18.007], [2.164, 7.694, 19.681], [3.314, 1.968, 19.683], [0.674, 2.183, 22.054], [6.246, 3.932, 23.875], [3.425, 9.261, 19.758], [9.838, 0.482, 16.056], [6.53, 0.823, 16.079], [2.139, 2.183, 23.448], [8.183, -0.448, 13.093], [1.599, 5.303, 19.076], [0.667, 5.685, 22.061], [6.692, 5.672, 18.338], [0.665, 9.187, 22.06], [8.293, 5.632, 19.706], [2.135, 9.187, 23.451], [8.681, 7.436, 23.817], [4.368, 2.015, 17.923], [9.897, 9.619, 14.514], [3.43, 0.436, 23.823], [3.396, 2.182, 21.866], [5.948, 7.562, 18.452], [5.915, 5.686, 22.063], [0.994, 3.933, 23.874], [10.052, 7.436, 22.347], [4.807, 3.933, 22.35], [9.822, 7.32, 20.263], [6.808, 1.779, 18.745], [7.088, 9.463, 18.506], [8.637, 9.186, 21.86], [1.707, 2.544, 18.709], [9.44, 0.462, 20.118], [6.241, 7.435, 23.877], [4.492, 9.163, 18.022], [6.086, 7.46, 16.276], [0.988, 0.439, 23.876], [4.219, 6.393, 18.105], [0.579, 7.175, 18.545], [0.947, 3.771, 16.404], [3.434, 3.934, 23.819], [8.681, 0.43, 23.82], [2.136, 0.219, 19.565], [8.308, 1.982, 15.828], [10.46, 7.838, 14.298], [0.044, 5.863, 15.213], [4.563, 1.422, 12.788], [9.097, 1.874, 13.252], [3.9, 8.217, 12.923], [3.5, 7.0, 16.104], [2.2, 0.428, 16.623], [3.024, 2.906, 16.019], [0.794, 0.098, 11.239], [6.371, 4.934, 15.168], [5.466, 9.799, 13.214], [2.034, 8.318, 11.994], [4.708, 7.51, 20.262], [4.658, 4.293, 16.55], [1.379, 7.092, 16.782], [0.475, 0.562, 17.939], [8.326, 8.914, 15.695], [7.616, 3.78, 13.852]]}, "notes_on_the_results": {"known_limit": "Where our DFT code holds a lanthanide's 4f shell in the core, it uses pslibrary's PAW files with an added f projector. That projector was set by agreement with VASP, so a repeat in VASP isn't wholly independent. "}, "run_times": ["melt and quench of 2 cells with the learned potential PET-MAD, 64 runs (164 atoms): 2,102 to 5,793 s each on 4 vCPUs (AMD EPYC, Intel Xeon).", "r²SCAN relaxation in our DFT code, 128 runs (164 atoms): 162 to 1,256 s each on 16 vCPUs (AMD EPYC, Intel Xeon).", "HSE06 single point in our DFT code, 4 runs (164 atoms): 432 to 1,277 s each on 16 vCPUs (AMD EPYC, Intel Xeon)."]}